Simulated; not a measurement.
{"formula": "CaMgNiH4", "space_group": "P2_13", "property": "Raman spectrum", "method": {"name": "harmonic modes at Γ, from force constants, Born charges and Raman tensors by perturbation theory in r²SCAN, with Placzek's formula for a powder's areas at 532 nm and 300 K, off resonance", "program": "The DFT code, with our own scripts for the modes, their symmetries and their areas", "known_error": "In our tests on 40 insulators, half of 110 measured Raman lines were met within 1.4%, and nine in ten within 7%; the line of largest area was the one that is measured strongest in 8 of 10 crystals (whose spectra we took from memory), and no efficiency was set against a measured one."}, "notes": ["Strongest means of largest area. Widths aren't calculated, and a narrow line may stand taller.", "Only a few kinds of bond are examined in naming a mode's motion, so it may also stretch others.", "Polar modes are given at their transverse frequencies, with only the Raman area that is scattered within about 15 cm⁻¹ of those. Their longitudinal and oblique waves scatter at other frequencies, and are left out of the lines, the total and the shares.", "Stability away from Γ wasn't calculated.", "The remaining notes are on the crystal's structure and ground state.", "The gap in r²SCAN is typically 20 to 30% too narrow, by our tests."], "caution": "Some of these results are doubtful; see the notes after them.", "structure": {"cell": {"a": 6.697}, "sites": [["Ca", "4a", 0.3212, 0.3212, 0.3212], ["Mg", "4a", 0.6643, 0.6643, 0.6643], ["Ni", "4a", 0.0461, 0.0461, 0.0461], ["H", "4a", 0.9103, 0.9103, 0.9103], ["H", "12b", 0.0483, 0.561, 0.2407]], "relaxed_in": "r²SCAN", "starting_structure": "a calculated one from the Materials Project"}, "values": {"lines_allowed_by_symmetry": 34, "strongest_line_cm-1": 51, "strongest_line_percent_of_area": 36, "strongest_line_efficiency_1e-9_per_cm_per_sr": 4000, "total_efficiency_1e-9_per_cm_per_sr": 11000, "lines": [{"frequency_cm-1": 51, "symmetry": "A", "area_percent_of_strongest": 100, "kinetic_energy_and_motion": "Ca 80%, Mg 17%"}, {"frequency_cm-1": 74, "symmetry": "T", "area_percent_of_strongest": 30, "kinetic_energy_and_motion": "Ca 70%, Ni 18%"}, {"frequency_cm-1": 126, "symmetry": "A", "area_percent_of_strongest": 20, "kinetic_energy_and_motion": "Ni 78%; shifts NiH₄ groups"}, {"frequency_cm-1": 142, "symmetry": "T", "area_percent_of_strongest": 4, "kinetic_energy_and_motion": "Ca 58%, Mg 23%, Ni 17%"}, {"frequency_cm-1": 147, "symmetry": "E", "area_percent_of_strongest": 5, "kinetic_energy_and_motion": "Ni 57%, Ca 24%, Mg 17%; shifts NiH₄ groups"}, {"frequency_cm-1": 166, "symmetry": "T", "area_percent_of_strongest": "<1", "kinetic_energy_and_motion": "Ni 67%, Ca 17%; shifts NiH₄ groups"}, {"frequency_cm-1": 168, "symmetry": "E", "area_percent_of_strongest": "<1", "kinetic_energy_and_motion": "Ca 72%, Ni 27%"}, {"frequency_cm-1": 178, "symmetry": "A", "area_percent_of_strongest": 11, "kinetic_energy_and_motion": "Mg 71%, Ni 17%"}, {"frequency_cm-1": 178, "symmetry": "T", "area_percent_of_strongest": 6, "kinetic_energy_and_motion": "Ca 72%, Ni 22%"}, {"frequency_cm-1": 203, "symmetry": "T", "area_percent_of_strongest": 3, "kinetic_energy_and_motion": "Ni 90%; shifts NiH₄ groups"}, {"frequency_cm-1": 234, "symmetry": "T", "area_percent_of_strongest": 5, "kinetic_energy_and_motion": "Mg 54%, Ca 32%"}, {"frequency_cm-1": 291, "symmetry": "T", "area_percent_of_strongest": "<1", "kinetic_energy_and_motion": "Mg 80%, Ni 15%"}, {"frequency_cm-1": 299, "symmetry": "E", "area_percent_of_strongest": "<1", "kinetic_energy_and_motion": "Mg 81%"}, {"frequency_cm-1": 326, "symmetry": "T", "area_percent_of_strongest": 2, "kinetic_energy_and_motion": "Mg 87%"}, {"frequency_cm-1": 489, "symmetry": "T", "area_percent_of_strongest": 5, "kinetic_energy_and_motion": "H 99%; turns NiH₄ groups"}, {"frequency_cm-1": 499, "symmetry": "T", "area_percent_of_strongest": "<1", "kinetic_energy_and_motion": "H 99%; turns NiH₄ groups"}, {"frequency_cm-1": 510, "symmetry": "E", "area_percent_of_strongest": 2, "kinetic_energy_and_motion": "H 99%; turns NiH₄ groups"}, {"frequency_cm-1": 563, "symmetry": "T", "area_percent_of_strongest": 28, "kinetic_energy_and_motion": "H 97%; bends NiH₄ groups"}, {"frequency_cm-1": 587, "symmetry": "A", "area_percent_of_strongest": "<1", "kinetic_energy_and_motion": "H 98%; bends NiH₄ groups"}, {"frequency_cm-1": 691, "symmetry": "T", "area_percent_of_strongest": 2, "kinetic_energy_and_motion": "H 99%; bends NiH₄ groups"}, {"frequency_cm-1": 707, "symmetry": "E", "area_percent_of_strongest": 11, "kinetic_energy_and_motion": "H 99%; bends NiH₄ groups"}, {"frequency_cm-1": 722, "symmetry": "T", "area_percent_of_strongest": 25, "kinetic_energy_and_motion": "H 100%; bends NiH₄ groups"}, {"frequency_cm-1": 769, "symmetry": "T", "area_percent_of_strongest": 4, "kinetic_energy_and_motion": "H 99%; turns NiH₄ groups"}, {"frequency_cm-1": 821, "symmetry": "A", "area_percent_of_strongest": 1, "kinetic_energy_and_motion": "H 99%; turns NiH₄ groups"}, {"frequency_cm-1": 860, "symmetry": "T", "area_percent_of_strongest": 3, "kinetic_energy_and_motion": "H 99%; bends NiH₄ groups"}, {"frequency_cm-1": 870, "symmetry": "T", "area_percent_of_strongest": 1, "kinetic_energy_and_motion": "H 98%; bends NiH₄ groups"}, {"frequency_cm-1": 873, "symmetry": "E", "area_percent_of_strongest": 3, "kinetic_energy_and_motion": "H 99%; bends NiH₄ groups"}, {"frequency_cm-1": 1558, "symmetry": "T", "area_percent_of_strongest": "<1", "kinetic_energy_and_motion": "H 99%; stretches Ni–H antisymmetrically"}, {"frequency_cm-1": 1559, "symmetry": "A", "area_percent_of_strongest": "<1", "kinetic_energy_and_motion": "H 99%; stretches Ni–H antisymmetrically"}, {"frequency_cm-1": 1609, "symmetry": "E", "area_percent_of_strongest": 1, "kinetic_energy_and_motion": "H 99%; stretches Ni–H antisymmetrically"}, {"frequency_cm-1": 1619, "symmetry": "T", "area_percent_of_strongest": "<1", "kinetic_energy_and_motion": "H 99%; stretches Ni–H antisymmetrically"}, {"frequency_cm-1": 1624, "symmetry": "T", "area_percent_of_strongest": 1, "kinetic_energy_and_motion": "H 99%; stretches Ni–H antisymmetrically"}, {"frequency_cm-1": 1652, "symmetry": "T", "area_percent_of_strongest": "<1", "kinetic_energy_and_motion": "H 100%; stretches Ni–H symmetrically"}, {"frequency_cm-1": 1670, "symmetry": "A", "area_percent_of_strongest": 3, "kinetic_energy_and_motion": "H 100%; stretches Ni–H symmetrically"}], "optical_modes_by_where_symmetry_allows_them": {"Raman": "7A + 7E", "Raman and infrared": "20T"}, "mean_electronic_permittivity": 6.48}, "ground_state": {"method": "r²SCAN", "program": "dft", "energy_above_hull_meV_per_atom": 0, "magnetic_order": "none"}, "notes_on_the_results": {"notes": ["For the three strongest lines, the sites with at least 15% of the kinetic energy are: Ca (80%) and Mg (17%) in the A line at 51 cm⁻¹; Ca (70%) and Ni (18%) in the T line at 74 cm⁻¹; H2 (97%) in the T line at 563 cm⁻¹. An element's sites are numbered in the structure's order.", "With a least direct gap of only 2.25 eV in r²SCAN, the Raman strengths are rough, and in our test a gap of 1.2 eV gave ZnO the wrong strongest line. They grow fast as a gap narrows, so any error in the gap shows in them, and a laser of 2.33 eV that is near the real gap, or above it, gives other strengths, by resonance."]}, "run_times": {"this_property": ["r²SCAN DFPT Γ-point phonons, permittivity and Born charges with their ground state (28 atoms, 54 k-points, further k-points of its own for the field's response): 55 s on 16 vCPUs (AMD EPYC).", "r²SCAN DFPT Γ-point phonons with their ground state (28 atoms, 250 k-points): 2.4 min on 16 vCPUs (AMD EPYC).", "r²SCAN DFPT Raman tensors and χ⁽²⁾ with their ground state (28 atoms, 4×4×4 k-mesh, further k-points of its own for the field's response): 54 s on 16 vCPUs (Intel Xeon).", "Together these used 68 vCPU-minutes."]}}